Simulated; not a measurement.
{"formula": "Ni2RuPd", "space_group": "P4/mmm", "property": "optical response and colour of a metal", "method": {"name": "r²SCAN", "program": "dft", "known_error": "In our tests on 21 metals, its reflectance near 633 nm missed the measured one by 4 percentage points in the median, but by 19 to 28 in copper, TiN and AuAl₂, and in an earlier test by 38 in VN."}, "notes": ["The spectrum is that of independent particles, without local fields or spin–orbit coupling. The free electrons' damping isn't calculated, but taken as 0.1 eV. The transitions between bands are smeared by 0.1 eV, and their lifetimes, which would smooth peaks and dips, are left out.", "A reflectance is a flat surface's at normal incidence, and the colour is that of its mirror reflection in daylight. They and ε are means over polarisations. The film is free-standing and has that mean ε, and the sunlight is AM1.5G. The sphere is far smaller than the wavelength, and a value for a range is a mean over photon energy.", "The lowest plasmon is taken as the first energy at which ε₁ rises through zero with an ε₂ under 2, or under 5 if that zero is sharp. The strongest peak of energy loss can lie far higher. Over 8 eV ε₁ often grazes zero, so the plasmon can be many eV wide, and another zero could have counted. Its energy hasn't been tested against measurement."], "structure": {"cell": {"a": 2.626, "c": 7.169}, "sites": [["Ni", "2g", 0, 0, 0.2395], ["Ru", "1c", 0.5, 0.5, 0], ["Pd", "1d", 0.5, 0.5, 0.5]], "relaxed_in": "r²SCAN", "starting_structure": "a calculated one from the Alexandria database"}, "values": {"unscreened_plasma_energy_of_free_electrons_eV": 5.61, "least_unscreened_plasma_energy_over_polarisations_eV": 4.68, "polarisation_of_plasmon_and_onset": "across c", "lowest_plasmon_eV": 8.8, "interband_onset_eV": null, "reflectance_percent": {"450 nm": 74, "550 nm": 76, "633 nm": 77, "650 nm": 78}, "permittivity_at_633_nm": {"ε1": -26, "ε2": 28}, "interband_ε2": {"0.5 eV": 217, "0.75 eV": 130, "1 eV": 83, "1.25 eV": 58, "1.5 eV": 48, "2 eV": 27, "3 eV": 14, "5 eV": 3.9}, "plasmonic_quality_−ε1/ε2_at_633_nm": 0.91, "colour_CIELAB": {"L*": 90, "a*": 1, "b*": 2, "C*": 2}, "sunlight_absorbed_by_an_opaque_piece_percent": 21, "daylight_through_a_10_nm_film_percent": 13, "width_of_hyperbolic_range_eV": 0.0, "absorption_of_a_small_sphere_in_water_um2_per_um3": {"400 to 700 nm": 8.7, "700 to 1350 nm": 1.8}, "mean_interband_ε2_from_800_to_2500_nm": 96}, "ground_state": {"method": "r²SCAN", "program": "dft", "energy_above_hull_meV_per_atom": 109, "magnetic_order": "none"}, "notes_on_the_results": {"notes": ["The free electrons' plasma energy is 5.61 eV (6.0 across c and 4.7 along c). The plasmon is given for light polarised across c, where the crystal conducts best. With the transitions between bands, the lowest plasmon lies at 8.80 eV, where that polarisation's ε₁ rises through zero and ε₂, with the free electrons' part, is 1.9.", "Up to 8 eV, the mean ε₂ of the transitions between bands has a local peak of 5.1 at 6.1 eV. For light polarised across c, the ε₂ of the transitions between bands is already over 1 at 0.3 eV, the lowest energy that is looked at, so no onset is given. A clear window, in which it stays under 1 just above the plasmon, is looked for only where the plasmon lies under 5 eV.", "The absorption of a small sphere of it in water has no strong, clear peak between 0.5 and 5 eV, but rises to 120 μm² per μm³ by 5 eV. The sphere's plasmon needs ε₁ near −3.5 and a small ε₂."]}, "run_times": {"this_property": ["r²SCAN single point with independent-particle optics (4 atoms, 1,152 k-points, 74 bands, k·p interpolation between the k-points): 59 s on 4 vCPUs (Intel Xeon)."]}}